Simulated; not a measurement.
{"title": "HCl breaking its H–Cl bond, on bare Au(111)", "sort": "an etchant's dissociation", "process": "chemical etching, by neutral molecules or atoms in a vacuum, with no ions, light or solvent", "equation": "the surface + HCl(g) → Cl (on 3 Au) + H (on 1 Au)", "notation": "A star marks an atom that is bound to the rest of the solid, a dot a dangling bond, and (g) one molecule or atom in the gas.", "surface": "bare Au(111).", "molecules": ["HCl, hydrogen chloride"], "series": [{"series": "A molecule breaks one of its bonds on a bare surface (the surface: bare Au(111))", "what_changes": "the etchant", "here": "HCl"}, {"series": "A molecule breaks one of its bonds on a bare surface (the etchant: HCl)", "what_changes": "the surface and its site", "here": "bare Au(111)"}], "method": {"slab": "The slab was cut from the bulk crystal, with 4 atomic layers. The lowest 2 are held at the bulk's places. For this record DFT relaxed all but the 32 held atoms of the slab's 64 (Au₆₄), in a periodic cell of 11.60 by 11.60 Å at 120° (1.16 nm²) that is 22.5 Å high.", "dft": "Plane-wave PAW DFT, with a cutoff of 510 eV (around which the plane waves fade out), a 4×4 mesh of k-points shifted from Γ by 0.5 and 0.5 of a step, Gaussian smearing of 0.2 eV and a dipole correction. Each gas is one molecule in a box, at the same cutoff. Structures were converged on r²SCAN+rVV10's own forces, to 0.03 eV/Å unless a doubt says otherwise, by our optimiser, in which a learned potential only chooses the next point. Each energy is then a single point with a search for lower electronic states, magnetic ones included. The values in rev-vdW-DF2 and RPBE are such single points on r²SCAN+rVV10's structures, and not those methods' own minima or saddles. RPBE has no dispersion term, so can put a state that dispersion binds, as it does a large adsorbed molecule, far too high. The values on a finer k-mesh are single points on the same structures.", "search": "Paths were searched with the potential PET-MAD (PET-MAD-S 1.6, learned from r²SCAN without spin), with D3(BJ) added. From 1 choice of reacting atoms it relaxed 95 poses with the bonds half made, tried to climb from 1 of them to saddles, and drove the bonds from 10 other starts, and found 11 paths, repeats included. 3 of the lowest paths were then tried in DFT. The record gives one that runs downhill from the gas if there is one, and otherwise the lowest, preferring those without side reactions. Each saddle has a negative curvature in DFT, and was followed down on both sides. A lower path, or another reaction altogether, may exist. Any barrier between the gas and the path's start wasn't searched for in DFT. Beside those counts, a second search from 21 new starts, with another learned potential, offered DFT two further paths. The lowest product was sought from poses of the whole gas, and then by 416 relaxations in another learned potential, with the fragments set down at random sites or as in like cases' products. DFT relaxed 4 of the forms that those searches gave. The times that are listed leave out those searches' runs on the potentials.", "zero_point_terms": "They are harmonic, from the vibrations of 4 atoms at and around the reacting bonds, with all the others held.", "warnings": "The optimiser's points go through the program's interface for dynamics, which can warn of a trajectory's energy whenever the search jumps to an unrelated structure. A real change of electronic state at a given structure shows against its single point, and is then listed as a doubt."}, "known_errors": ["This sort of step hasn't been checked against measurements. Where 17 saddles from the same search were set against experiments, mostly for small molecules on silicon and metals, r²SCAN+rVV10's energy from the gas was off by 0.38 eV on average (70% of their mean size), and too low in 16. In a related check of 14 measured bonds of H, O, Cl and I atoms to metals, r²SCAN+rVV10 overbound by a mean 12% (28% in the four with a halogen), where RPBE erred by 5%.", "In a random 44 steps with a whole barrier, a harder search from another seed moved that by a mean 0.04 eV (3%), and lowered no highest saddle by over 0.05 eV, but in two it found only a barrier 0.3 or 0.5 eV (5 or 48%) higher. Of eight with a partial or stray path, it lowered one by 1.05 eV (75% of those barriers' mean). Of 11 with no barrier, it gave a saddle in one. ", "Energies are electronic ones, extrapolated to no smearing, with no zero-point, thermal or entropy terms and no spin–orbit coupling. They hold for this slab and coverage, and the slab's size wasn't varied for this case."], "doubts": ["The slab lacks the real face's herringbone reconstruction."], "reacting_bonds": {"mechanism_searched": "One H–Cl bond parts. The halves were drawn towards open atoms of the surface, but are free to end anywhere, or to part further.", "site_and_mechanism": "with Cl drawn to Au and H to Au", "bonds_to_break": ["Cl65–H66"], "pairs_that_the_search_drew_together": ["Au49–Cl65", "Au50–H66"]}, "outcome": "One saddle was found on the path. The lowest product found is Cl (on 3 Au) + H (on 3 Au).", "values": [{"quantity": "barrier", "definition": "The energy of the saddle less that of the path's start.", "eV": {"r²SCAN+rVV10": 0.56, "rev-vdW-DF2": 0.61, "RPBE": 0.87, "r²SCAN+rVV10 on a finer k-mesh": 0.61}, "agreement": "The slab's 2 methods with dispersion span 0.05 eV, or 9% of r²SCAN+rVV10's value.", "zero_point_term_to_add_eV": {"r²SCAN+rVV10": -0.05}}, {"quantity": "saddle's energy from the gas", "definition": "The energy of the saddle less that of the reactants apart. It's negative where the saddle lies below the gas's level.", "eV": {"r²SCAN+rVV10": 0.3, "rev-vdW-DF2": 0.42, "RPBE": 0.99, "r²SCAN+rVV10 on a finer k-mesh": 0.35}, "agreement": "The slab's 2 methods with dispersion agree on the sign, and span 0.12 eV, or 40% of r²SCAN+rVV10's value. RPBE, without dispersion, has the same sign as r²SCAN+rVV10.", "zero_point_term_to_add_eV": {"r²SCAN+rVV10": -0.03}}, {"quantity": "reverse barrier", "definition": "The energy of the saddle less that of the path's end.", "eV": {"r²SCAN+rVV10": 0.39, "rev-vdW-DF2": 0.28, "RPBE": 0.17, "r²SCAN+rVV10 on a finer k-mesh": 0.36}, "agreement": "The slab's 2 methods with dispersion span 0.11 eV, or 28% of r²SCAN+rVV10's value.", "zero_point_term_to_add_eV": {"r²SCAN+rVV10": -0.03}}, {"quantity": "largest rise", "definition": "Each method's own largest rise from one state to a later one, between the reactants and the products, among the states that it calculated. In r²SCAN+rVV10 it's from the path's start to the saddle.", "eV": {"r²SCAN+rVV10": 0.56, "rev-vdW-DF2": 0.61, "RPBE": 0.99, "r²SCAN+rVV10 on a finer k-mesh": 0.61}, "agreement": "The slab's 2 methods with dispersion span 0.05 eV, or 9% of r²SCAN+rVV10's value.", "zero_point_term_to_add_eV": {"r²SCAN+rVV10": -0.05}}, {"quantity": "adsorption energy", "definition": "The energy of the path's start less that of the reactants apart. It's negative where the gas binds, before it reacts. Only places near the reacting sites were searched.", "eV": {"r²SCAN+rVV10": -0.26, "rev-vdW-DF2": -0.18, "RPBE": 0.12, "r²SCAN+rVV10 on a finer k-mesh": -0.26}, "agreement": "The slab's 2 methods with dispersion agree on the sign, and span 0.08 eV, or 31% of r²SCAN+rVV10's value. RPBE, without dispersion, has the opposite sign to r²SCAN+rVV10.", "zero_point_term_to_add_eV": {"r²SCAN+rVV10": 0.01}}, {"quantity": "reaction energy", "definition": "The energy of the path's end less that of the reactants apart. It's negative where the step releases energy. The product is the minimum in which this path ends, and may not be the lowest.", "eV": {"r²SCAN+rVV10": -0.09, "rev-vdW-DF2": 0.14, "RPBE": 0.82, "r²SCAN+rVV10 on a finer k-mesh": -0.01}, "agreement": "The slab's 2 methods with dispersion disagree on the sign, and span 0.23 eV. RPBE, without dispersion, has the opposite sign to r²SCAN+rVV10.", "zero_point_term_to_add_eV": {"r²SCAN+rVV10": -0.01}}, {"quantity": "reaction energy to the lowest product found", "definition": "The energy of the same bond's splitting, to the lowest product of a separate search over sites and conformers, which a learned potential proposed and DFT relaxed. No path to that product was calculated. This case's series take this value. In it Cl65 is bonded to Au54, Au49 and Au50; H66 is bonded to Au62, Au61 and Au50.", "eV": {"r²SCAN+rVV10": -0.28, "rev-vdW-DF2": 0.01, "RPBE": 0.71, "r²SCAN+rVV10 on a finer k-mesh": -0.21}, "agreement": "The slab's 2 methods with dispersion lie on both sides of zero, and span 0.29 eV, or 104% of r²SCAN+rVV10's value. RPBE, without dispersion, has the opposite sign to r²SCAN+rVV10."}], "rate_constants": {"about": "log₁₀ of rates in s⁻¹ over one saddle at one site, by harmonic transition-state theory. Each takes its method's energies, and r²SCAN+rVV10's quantum vibrations of the atoms that the zero-point terms cover, with those under 50 cm⁻¹ raised to that. The spread is that of the methods with dispersion. It isn't the whole error, since tunnelling, other paths, anharmonic motion and the other atoms' entropy are left out. None is given where a barrier is too low for the theory, or from a molecule that the method binds by under 3kT. They haven't been checked against measurements, and aren't rates of growth or etching.", "tables": [{"of": "From the gas over the saddle. It's for a free site and an ideal gas at 1 Torr, and holds while adsorbed molecules mostly desorb again. None is given where they would mostly fill the site.", "rates": [{"celsius": 25, "log10_per_second": {"r²SCAN+rVV10": -1.5, "rev-vdW-DF2": -3.6, "RPBE": -13.1}, "spread_in_decades": 2.1}, {"celsius": 250, "log10_per_second": {"r²SCAN+rVV10": 0.6, "rev-vdW-DF2": -0.6, "RPBE": -6.1}, "spread_in_decades": 1.2}, {"celsius": 600, "log10_per_second": {"r²SCAN+rVV10": 1.8, "rev-vdW-DF2": 1.1, "RPBE": -2.2}, "spread_in_decades": 0.7}]}, {"of": "From the path's start over the saddle. The molecule can desorb instead, so this doesn't rank gases by how readily they react.", "rates": [{"celsius": 25, "log10_per_second": {"r²SCAN+rVV10": 3.2, "rev-vdW-DF2": 2.3, "RPBE": null}, "spread_in_decades": 0.9}, {"celsius": 250, "log10_per_second": {"r²SCAN+rVV10": 6.8, "rev-vdW-DF2": 6.4, "RPBE": null}, "spread_in_decades": 0.4}, {"celsius": 600, "log10_per_second": {"r²SCAN+rVV10": 8.8, "rev-vdW-DF2": null, "RPBE": null}}]}, {"of": "Backwards from the path's end over the saddle.", "rates": [{"celsius": 25, "log10_per_second": {"r²SCAN+rVV10": 6.3, "rev-vdW-DF2": 8.2, "RPBE": 10.0}, "spread_in_decades": 1.9}, {"celsius": 250, "log10_per_second": {"r²SCAN+rVV10": 9.0, "rev-vdW-DF2": 10.1, "RPBE": 11.1}, "spread_in_decades": 1.1}, {"celsius": 600, "log10_per_second": {"r²SCAN+rVV10": 10.5, "rev-vdW-DF2": 11.1, "RPBE": 11.7}, "spread_in_decades": 0.6}]}]}, "states": {"about": "All of these are r²SCAN+rVV10's, unless a key names another method. An atom's number is its place in the cell, and a bonded neighbour is any atom within about 1.3 times the sum of the covalent radii, which at a saddle can be a mere contact. Energies count from the surface before the step, with any arriving gas far away. An imaginary wavenumber is from DFT's curvature along a direction that the optimiser's model gave, so its size is a lower limit. Stiff vibrations are the harmonic ones above 1300 cm⁻¹, of the atoms around the reacting bonds alone. Where a molecule has no bound empty level, its LUMO is a state of its box. A d band's centre is taken from 10 eV below the Fermi level to 5 eV above. The dipole is the whole cell's, and is positive where its positive end is on top.", "in_order": [{"state": "the surface before the step", "is": "a minimum", "bonded_neighbours_Å": {"Au49": "9 Au at 2.90 to 2.92", "Au50": "9 Au at 2.90 to 2.92"}, "bader_charges_e": {"Au49": -0.03, "Au50": -0.03}, "work_function_eV": 5.26, "d_band_centres_from_the_fermi_level_eV": {"Au49": -3.68, "Au50": -3.68}, "dipole_e_Å": -0.01}, {"state": "the arriving gas", "is": "a molecule of HCl", "lengths_Å": {"Cl65–H66": 1.28}, "stiff_vibrations_per_cm": [2972], "bonded_neighbours_Å": {"Cl65": "H66 1.28", "H66": "Cl65 1.28"}, "bader_charges_e": {"Cl65": -0.29, "H66": 0.29}, "homo_lumo_gap_eV": {"r²SCAN+rVV10": 7.77}}, {"state": "the path's start", "is": "a minimum", "energy_eV": -0.26, "lengths_Å": {"Cl65–H66": 1.3, "Au49–Cl65": 3.33, "Au50–H66": 2.54}, "stiff_vibrations_per_cm": [2699], "bonded_neighbours_Å": {"Au49": "9 Au at 2.89 to 2.92", "Au50": "9 Au at 2.89 to 2.92", "Cl65": "H66 1.30", "H66": "Cl65 1.30"}, "bader_charges_e": {"Au49": 0.0, "Au50": -0.08, "Cl65": -0.31, "H66": 0.29, "sum over the atoms from the gas": -0.02}, "work_function_eV": 5.4, "dipole_e_Å": -0.09}, {"state": "the saddle", "is": "a saddle", "energy_eV": 0.3, "lengths_Å": {"Cl65–H66": 2.07, "Au49–Cl65": 2.45, "Au50–H66": 1.61}, "imaginary_wavenumber_per_cm": 326, "stiff_vibrations_per_cm": [1727], "bonded_neighbours_Å": {"Au49": "Cl65 2.45, 9 Au at 2.82 to 3.11", "Au50": "H66 1.61, 9 Au at 2.84 to 3.11", "Cl65": "Au49 2.45", "H66": "Au50 1.61"}, "bader_charges_e": {"Au49": 0.13, "Au50": -0.07, "Cl65": -0.43, "H66": 0.14, "sum over the atoms from the gas": -0.29}, "work_function_eV": 5.66, "dipole_e_Å": -0.26}, {"state": "the path's end", "is": "a minimum", "energy_eV": -0.09, "lengths_Å": {"Cl65–H66": 3.6, "Au49–Cl65": 2.67, "Au50–H66": 1.59}, "stiff_vibrations_per_cm": [2029], "bonded_neighbours_Å": {"Au49": "Cl65 2.67, 8 Au at 2.83 to 3.09", "Au50": "H66 1.59, 9 Au at 2.88 to 2.99", "Cl65": "Au53 2.64, Au49 2.67, Au54 2.70", "H66": "Au50 1.59"}, "bader_charges_e": {"Au49": 0.08, "Au50": -0.03, "Cl65": -0.44, "H66": 0.0, "sum over the atoms from the gas": -0.44}, "work_function_eV": 5.48, "dipole_e_Å": -0.14, "other_bonds_since_the_reactants": "Au53–Cl65 and Au54–Cl65 formed"}]}, "structures": {"about": "Positions in Å of the reacting groups and the atoms that hold them, with the vacuum along +z. The minima and saddles are r²SCAN+rVV10's. The slab is periodic in its plane, so two bonded atoms may be printed a cell apart.", "the path's start": "Au49 -0.01 6.69 13.10; Au50 -1.47 9.22 13.11; Au53 2.89 6.70 13.11; Au54 1.44 9.22 13.10; Cl65 -0.45 7.50 16.29; H66 -0.92 8.33 15.42", "the saddle": "Au49 0.02 6.58 13.11; Au50 -1.51 9.28 13.15; Au53 2.94 6.68 13.08; Au54 1.46 9.23 13.07; Cl65 -0.09 7.21 15.48; H66 -1.10 8.81 14.64", "the path's end": "Au49 -0.09 6.62 13.09; Au50 -1.51 9.24 13.17; Au53 3.00 6.65 13.10; Au54 1.48 9.32 13.09; Cl65 1.47 7.50 15.07; H66 -1.63 9.31 14.75"}, "run_times": ["search for the step's paths with the learned potential PET-MAD and D3(BJ) (66 atoms): 312 s on 16 vCPUs (AMD EPYC).", "starts for a second search with the learned potential PET-MAD and D3(BJ) (66 atoms): 97 s on 8 vCPUs (Intel Xeon).", "searches for saddles and their ends with a learned potential, and not DFT (66 atoms): 15 s on one shared H100.", "single points on a second search's paths with the learned potential PET-MAD and D3(BJ) (66 atoms): 32 s on 4 vCPUs (AMD EPYC).", "r²SCAN+rVV10 relaxation, with the learned potential PET-MAD choosing the steps, 6 runs (64 to 66 atoms): 167 to 405 s each on 16 vCPUs (AMD EPYC, AMD EPYC 9755, Intel Xeon 6975P-C).", "r²SCAN+rVV10 single point, with a search for lower electronic states, 9 runs (64 to 66 atoms): 514 to 1,844 s each on 16 vCPUs (AMD EPYC, AMD EPYC 9755, Intel Xeon, Intel Xeon 6975P-C, Intel Xeon Platinum 8488C).", "r²SCAN+rVV10 relaxation of a molecule in the DFT code, with the learned potential PET-MAD choosing the steps (2 atoms): 11 s on 8 vCPUs (AMD EPYC).", "r²SCAN+rVV10 single point of a molecule in the DFT code, with a search for lower electronic states, 2 runs (2 atoms): 14 to 20 s each on 8 vCPUs (AMD EPYC).", "r²SCAN+rVV10 search for saddles and their ends in the DFT code, with the learned potential PET-MAD choosing the steps (66 atoms): 3,680 s on 16 vCPUs (Intel Xeon).", "rev-vdW-DF2 single point, with a search for lower electronic states, 2 runs (64 to 66 atoms): 482 to 821 s each on 16 vCPUs (Intel Xeon, Intel Xeon Platinum 8488C).", "RPBE single point, with a search for lower electronic states, 2 runs (64 to 66 atoms): 426 to 548 s each on 16 vCPUs (AMD EPYC 9755, Intel Xeon).", "r²SCAN+rVV10 single point, with a search for lower electronic states, 2 runs (64 to 66 atoms): 781 to 842 s each on 32 vCPUs (AMD EPYC 9755, Intel Xeon 6975P-C).", "rev-vdW-DF2 single point of a molecule in the DFT code, with a search for lower electronic states (2 atoms): 8 s on 8 vCPUs (AMD EPYC).", "RPBE single point of a molecule in the DFT code, with a search for lower electronic states (2 atoms): 5 s on 8 vCPUs (AMD EPYC).", "rev-vdW-DF2 single points on 3 structures in the DFT code, with a search for lower electronic states (66 atoms): 2,242 s on 16 vCPUs (Intel Xeon).", "RPBE single points on 3 structures in the DFT code, with a search for lower electronic states (66 atoms): 2,478 s on 16 vCPUs (Intel Xeon).", "r²SCAN+rVV10 single points on 3 structures in the DFT code, with a search for lower electronic states (66 atoms): 2,676 s on 32 vCPUs (AMD EPYC 9755).", "r²SCAN+rVV10 force constants by finite differences in the DFT code, 4 runs (64 to 66 atoms): 519 to 2,075 s each on 16 vCPUs (AMD EPYC, Intel Xeon).", "r²SCAN+rVV10 force constants by finite differences in the DFT code (2 atoms): 21 s on 8 vCPUs (AMD EPYC)."]}